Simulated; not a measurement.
{"formula": "K2CrP2S7", "space_group": "C2/m", "property": "relaxed structure and formation energy", "method": {"name": "r²SCAN+rVV10", "program": "dft"}, "notes": ["A learned potential took the relaxation's first steps, and DFT finished it. No distortion of lower symmetry was looked for, except any that an order of spins or orbitals brings, so the crystal may be unstable against one.", "The hull is built from a list of measured and predicted phases of these elements, in the same method. Most of those were relaxed by a learned potential and then loosely by DFT, which in a few left the potential's cell as it was.", "In our tests the cohesive energies of 22 transition metals missed by 0.4 eV per atom on average, and a compound carries its elements' errors in proportion.", "A label such as P1 counts that element's sites, in the structure's order.", "Our list of phases has no other structure of this formula, so none was compared.", "Its gap is called direct or indirect in the zone of the magnetic cell, which is twice as large as the crystal's primitive cell and folds its bands.", "Without a U, the gap in r²SCAN+rVV10 of a compound with moments on an open d shell can be several times too narrow.", "r²SCAN+rVV10 can choose the wrong magnetic order, or give one to a crystal that really has none."], "values": {"formation_energy_eV_per_atom": -0.898, "energy_above_hull_meV_per_atom": 0, "cohesive_energy_eV_per_atom": 3.75, "band_gap_eV": 1.68, "gap_is_direct": false, "least_direct_gap_eV": 1.7, "density_g_per_cm3": 2.38, "volume_Å3_per_atom": 24.18, "magnetic_order": "antiferromagnetic", "kind_of_order_is_decided_in_this_method": true, "net_moment_μB_per_formula_unit": 0.0, "dimensions_of_bonding": 3, "is_polar": false, "nearest_neighbours_Å": {"P–S": 1.98, "Cr–S": 2.4, "K–S": 3.16}, "neighbours": {"K": "8 S at 3.16 to 3.79 Å [1 more S at 3.95 Å]", "Cr": "6 S (2 at 2.40, 2 at 2.44 and 2 at 2.48 Å) [CrS₆ octahedron, angles 82 to 99°]", "P1": "3 S (1 at 1.98 and 2 at 2.05 Å) and 1 P at 2.23 Å", "P2": "4 S (1 at 1.99, 2 at 2.04 and 1 at 2.13 Å)", "S1": "1 P at 1.98 Å and 2 K at 3.32 Å", "S2": "1 P at 1.99 Å and 4 K (2 at 3.25 and 2 at 3.38 Å)", "S3": "1 P at 2.13 Å, 2 Cr at 2.48 Å and 2 K at 3.79 Å", "S4 and S5": "1 P at 2.04 to 2.05 Å, 1 Cr at 2.40 to 2.44 Å (P–S–Cr 90 to 101°) and 2 K at 3.16 to 3.39 Å"}, "shortest_distances_of_other_pairs_Å": {"Cr–Cr": 3.64, "K–P": 3.86}, "lowest_mixture_of_other_formulas": [{"formula": "K3Cr2P3S12", "space_group": "P2_1/c", "share_of_atoms": 0.833, "formation_energy_eV_per_atom": -0.889, "structure_is_from": "the Materials Project"}, {"formula": "K4P2S6", "space_group": "P2_1/c", "share_of_atoms": 0.083, "formation_energy_eV_per_atom": -1.123, "structure_is_from": "the Materials Project"}, {"formula": "K2P2S6", "space_group": "Immm", "share_of_atoms": 0.069, "formation_energy_eV_per_atom": -0.796, "structure_is_from": "the Materials Project"}, {"formula": "P", "share_of_atoms": 0.014}], "energy_above_that_mixture_meV_per_atom": -8}, "structure": {"cell": {"a": 14.263, "b": 10.22, "c": 8.447, "beta": 109.52}, "sites": [["K", "8j", 0.1695, 0.2236, 0.6657], ["Cr", "4g", 0, 0.3221, 0], ["P", "4i", 0.0593, 0, 0.9409], ["P", "4i", 0.3916, 0, 0.6875], ["S", "4i", 0.0064, 0, 0.6925], ["S", "4i", 0.2658, 0, 0.4927], ["S", "4i", 0.3748, 0, 0.9286], ["S", "8j", 0.03, 0.3309, 0.2967], ["S", "8j", 0.136, 0.1676, 0.0387]], "relaxed_in": "r²SCAN+rVV10", "before_relaxation": {"source": "a guess, made by putting other elements into another crystal's structure, and relaxing or resizing it with learned potentials", "space_group": "C2/m", "cell": {"a": 14.805, "b": 10.23, "c": 8.673, "beta": 109.44}, "sites": [["K", "8j", 0.1675, 0.227, 0.6742], ["Cr", "4g", 0, 0.3212, 0], ["P", "4i", 0.0586, 0, 0.9444], ["P", "4i", 0.3932, 0, 0.6985], ["S", "4i", 0.0108, 0, 0.7031], ["S", "4i", 0.2697, 0, 0.5149], ["S", "4i", 0.3813, 0, 0.9349], ["S", "8j", 0.0315, 0.3319, 0.2915], ["S", "8j", 0.1317, 0.1669, 0.0403]]}}, "notes_on_the_results": {"notes": ["Through its 6 S, Cr shares edges with 1 Cr and 2 P, and corners with 2 P. Through its 3 S, P1 shares corners with 2 Cr. Through its 4 S, P2 shares edges with 2 Cr. That count leaves out K.", "The formation energy is relative to bcc K, antiferromagnetic bcc Cr, black P (measured enthalpies usually start from red P or else from white P, which lies higher) and orthorhombic S₈."], "on_the_method": {"known_error": "On compounds with a large volume per atom in our tests, it missed measured formation enthalpies by 0.06 eV per atom and volumes by 1.7% on average. Its competing phases and elements may have used any of our builds. Put on one zero, their energies agreed within 0.13 meV per atom in nine of ten, but about one magnetic run in fifty ended in another state."}}, "run_times": {"relaxation_and_ground_state": ["The learned potential PET-OMat, first guess at the structure, which DFT may not use (24 atoms): 12 s on 4 vCPUs (AMD EPYC).", "r²SCAN+rVV10 single point, 20 runs (spin-polarised): from 5 s (24 atoms, 24 k-points, light settings) to 36 s (24 atoms, 30 k-points, light settings) on 16 vCPUs, summing to 5.2 min.", "r²SCAN+rVV10 single point (24 atoms, 18 k-points, light settings): 13 s on 4 vCPUs (Intel Xeon).", "r²SCAN+rVV10 relaxation (24 atoms, 18 k-points, spin-polarised, 8 steps): 13 s on 16 vCPUs (AMD EPYC).", "r²SCAN+rVV10 single point with band energies, 3 runs (48 atoms, 36 k-points, spin-polarised): from 33 s (bands at 15 k-points) to 96 s (bands at 77 k-points) on 16 vCPUs (AMD EPYC), summing to 3.4 min.", "Together these used 2.4 vCPU-hours."]}}